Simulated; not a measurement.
{"formula": "ScAsO4", "space_group": "I4_1/amd", "property": "point defect", "of": {"defect": "O vacancy"}, "method": {"name": "HSE06 supercell at one k-point, with the atoms held where r²SCAN left them after a search in PBEsol, and corrected for its size", "program": "VASP 6.6.1, with our DFT code for the band gap and the permittivities, and pydefect 0.10.1 for the correction", "known_error": "Seven anion vacancies' levels were 0.5 eV from measured ones on average."}, "notes": ["Charges from +2 to 0 were calculated, in a supercell of 72 atoms whose images lie 9.5 Å apart. There, at one mean-value k-point, away from Γ, VASP relaxed five defect structures with PBEsol, and then, with r²SCAN, the best at each charge that the defect held. A relaxation stops, often at its first step in the second functional, once it is predicted to gain under 4 meV more in the first or 8 meV in the second, and that gain is counted. One that runs out of steps may have up to 50 meV left. The size correction (after Kumagai and Oba) uses a static permittivity of 11.9 to 14.4 by axis.", "The remaining notes are on the crystal's structure and ground state.", "The gap in r²SCAN is typically 20 to 30% too narrow, by our tests."], "caution": "Some of these results are doubtful; see the notes after them.", "values": {"host_band_gap_eV": 6.0, "stable_charges": [2, 0], "further_charges_may_be_stable": true, "transition_levels": [{"charges": "+2/0", "above_valence_band_eV": 2.33, "below_conduction_band_eV": 3.67}]}, "structure": {"origin_choice": 2, "cell": {"a": 6.725, "c": 6.119}, "sites": [["Sc", "4a", 0, 0.75, 0.125], ["As", "4b", 0, 0.25, 0.375], ["O", "16h", 0, 0.0631, 0.1918]], "relaxed_in": "r²SCAN", "starting_structure": "a calculated one from the Materials Project"}, "ground_state": {"method": "r²SCAN", "program": "our DFT code", "energy_above_hull_meV_per_atom": 0, "magnetic_order": "none"}, "notes_on_the_results": {"notes": ["VASP then ran HSE06 on three of the defect's structures and on the perfect cell, with the atoms held. Those are the states that were stable in r²SCAN or might become so, and the hybrid hasn't tested any other charge. The valence-band top is the perfect cell's highest level, moved by r²SCAN's step from its k-point to the true top, and the gap of 6.0 eV is HSE06's by our DFT code.", "As the Fermi level rises through the gap, the defect's charge goes from +2 to 0. (+2/0) lies 2.33 eV above the valence-band top and 3.67 eV below the conduction-band bottom. It takes more than one electron at once (negative U), and there the charge +1 lies 0.48 eV higher. No negative state was found to be stable in the gap.", "Counting from the valence-band top, the study from r²SCAN's energies, in the same gap, has (+2/0) at 2.16 eV.", "At a charge of +2, its nearest As (at first 1.68 Å away) moves about 0.8 Å outwards. At a charge of 0, its nearest As (at first 1.68 Å away) moves about 0.25 Å inwards.", "At a charge of +1, HSE06 leaves a force of 0.9 eV/Å, net of any in the perfect cell, on an atom of a localised state that misses being stable by 0.48 eV, so that state might gain up to some tenths of an eV by relaxing.", "No run was made at a negative charge, since the search stops where PBEsol shows no level of the defect's own for more electrons, so such a state isn't ruled out.", "HSE06 often makes so wide a gap too narrow, by a few tenths of an eV or, in the widest, by over 2 eV, so levels may lie further from one edge or both than is given, and one just inside the true gap may be missed."]}, "run_times": {"this_property": ["Our DFT code, r²SCAN single point (12 atoms, 4×4×4 k-mesh): 9 s on 4 vCPUs (Intel Xeon Platinum 8488C).", "Our DFT code, HSE06 single point with band energies (12 atoms, 32 k-points, bands at 1 k-point): 15 s on 16 vCPUs (AMD EPYC).", "Our DFT code, r²SCAN single point with band energies (12 atoms, 5×5×5 k-mesh, bands at 4 k-points): 7 s on 4 vCPUs (AMD EPYC).", "Our DFT code, r²SCAN DFPT Γ-point phonons, permittivity and Born charges with their ground state (12 atoms, 4×4×4 k-mesh, further k-points of its own for the field's response): 42 s on 4 vCPUs (Intel Xeon 6975P-C).", "pydefect, finite-size charge corrections, 8 runs: 2 to 3 s each on 4 vCPUs, summing to 19 s.", "Its runs, timed or not, include those on the perfect crystal, and the semilocal search for the defect's structures."]}}